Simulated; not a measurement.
{"formula": "Ta2PdSe2S4", "space_group": "C2/m", "property": "one free layer's structure and bands, and the energy to peel it off the crystal", "method": {"name": "r²SCAN+rVV10", "program": "dft", "known_error": "In our tests its exfoliation energies lay within the wide scatter of measurements for three crystals and 35% under the one measurement for a fourth, and of gapless layers only graphene has been compared, whose work function it put 0.3 eV too low."}, "notes": ["The layer's values leave out spin–orbit coupling.", "The shortest contact between the crystal's layers is Se–Se.", "The layer was relaxed with about 14 Å of vacuum between its images, keeping its symmetry, and wasn't tested for distortions or unstable vibrations. Its cell is converged to about 0.3% by its stress, with any steps made between relaxations in fixed cells.", "The space group and the ground state are the bulk crystal's, as are the sizes of the errors in the later notes, though their warnings about the method hold for the layer too."], "caution": "The crystal's structure or ground state is in some doubt; see the notes after the results.", "values": {"exfoliation_energy_meV_per_Å2": 21.4, "exfoliation_energy_meV_per_atom": 73, "layer_band_gap_eV": 0.0, "layer_work_function_eV": 5.49, "layer_magnetic_order": "none", "layer_thickness_between_outermost_nuclei_Å": 3.96, "layer_strain_when_freed_percent": {"least": -0.4, "greatest": -0.1}, "layer_spacing_in_the_crystal_Å": 6.08, "shortest_contact_between_layers_Å": 3.5}, "structure": {"free_layer": {"layer_group_in_its_standard_setting": "c2/m11", "cell": {"a": 3.323, "b": 9.33, "gamma": 100.26}, "columns": ["element", "x", "y", "height_Å"], "atoms": [["Pd", 0.0, 0.0, 0.0], ["Ta", 0.3478, 0.6956, -0.479], ["Ta", 0.6522, 0.3044, 0.479], ["Se", 0.9211, 0.8422, -1.982], ["Se", 0.0789, 0.1578, 1.982], ["S", 0.7573, 0.5146, -1.28], ["S", 0.1091, 0.2182, -1.199], ["S", 0.8909, 0.7819, 1.199], ["S", 0.2427, 0.4854, 1.28]], "relaxed_in": "r²SCAN+rVV10"}, "bulk_crystal": {"cell": {"a": 12.258, "b": 3.327, "c": 10.429, "beta": 118.7}, "sites": [["Pd", "2a", 0, 0, 0], ["Ta", "4i", 0.3116, 0, 0.7005], ["Se", "4i", 0.2283, 0, 0.1337], ["S", "4i", 0.0183, 0, 0.234], ["S", "4i", 0.3398, 0, 0.4681]], "relaxed_in": "r²SCAN+rVV10", "starting_structure": "a calculated one from the Open Quantum Materials Database"}}, "ground_state": {"method": "r²SCAN+rVV10", "program": "dft", "energy_above_hull_meV_per_atom": 12, "magnetic_order": "none"}, "notes_on_the_results": {"notes": ["The layer's bands touch or nearly do, so in this method any gap is under 0.05 eV.", "The remaining notes are on the crystal's structure and ground state.", "The crystal lies 12 meV per atom above another structure of this formula, one from OQMD in space group C2/m too but with its atoms arranged differently.", "The ground state's bands, in r²SCAN+rVV10, touch or overlap only slightly, and that functional can close a real gap."]}, "run_times": {"this_property": ["r²SCAN+rVV10 single point, 10 runs (9 atoms): from 10 s (102 k-points, cell with vacuum) to 39 s (1,122 k-points) on 16 vCPUs, summing to 3.8 min.", "r²SCAN+rVV10 relaxation in a fixed cell, 4 runs (9 atoms, 102 k-points, cell with vacuum): from 11 s to 16 s (both of those: 5 steps) on 16 vCPUs (AMD EPYC), summing to 55 s.", "r²SCAN+rVV10 single point with band energies, 2 runs (9 atoms, 102 k-points, cell with vacuum): 13 s (bands at 114 k-points) and 15 s (bands at 38 k-points) on 16 vCPUs (AMD EPYC).", "Together these used 82 vCPU-minutes."]}}